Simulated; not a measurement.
{"formula": "Bi4V2O11", "space_group": "P-1", "property": "point defect", "of": {"defect": "V on Bi's site", "site": ["Bi", "2i", 0.2617, 0.085, 0.346]}, "method": {"name": "r²SCAN supercell at one k-point, searched from several starting structures in PBEsol, relaxed in VASP, given its energies by single points in our DFT code, corrected for its size, and set against HSE06's band edges", "program": "VASP 6.6.1 for the supercells' structures, with our DFT code for their energies, our DFT code for the band edges and the permittivity, and pydefect 0.10.1 for the correction", "known_error": "This sort of defect wasn't checked systematically, but donors' levels deeper than 0.1 eV were 0.4 eV from measured ones on average, and anion vacancies' 0.6 eV; formation energies were 0.5 eV off for Schottky and Frenkel pairs, nearly all in halides, and a like calculation of neutral oxygen vacancies was 0.8 eV off. All those tests but the oxygen vacancies' had VASP's energies for the supercells, and not our DFT code's. The cells weren't relaxed again in our DFT code, which would usually change the energies only slightly. A capture's relaxation and emission peak are more sensitive to that."}, "caution": "Some of these results are doubtful; see the notes after them.", "structure": {"cell": {"a": 5.675, "b": 5.665, "c": 8.167, "alpha": 72.41, "beta": 86.84, "gamma": 85.68}, "sites": [["Bi", "2i", 0.2508, 0.4685, 0.6642], ["Bi", "2i", 0.2617, 0.085, 0.346], ["V", "2i", 0.2283, 0.7528, 0.0264], ["O", "1a", 0, 0, 0], ["O", "2i", 0.0168, 0.7629, 0.4939], ["O", "2i", 0.1142, 0.4876, 0.1516], ["O", "2i", 0.3386, 0.7291, 0.8324], ["O", "2i", 0.4376, 0.8053, 0.1438], ["O", "2i", 0.4877, 0.2574, 0.4879]], "relaxed_in": "r²SCAN", "starting_structure": "a calculated one from the Alexandria database"}, "values": {"host_band_gap_eV": 3.3, "stable_charges": [2, 1, 0], "further_charges_may_be_stable": true, "transition_levels": [{"charges": "+2/+1", "above_valence_band_eV": 2.43, "below_conduction_band_eV": 0.87, "kind": "electron localised at the defect"}, {"charges": "+1/0", "above_valence_band_eV": null, "below_conduction_band_eV": null}], "formation_energy_with_fermi_level_at_valence_band_top_eV": {"+2": -2.93, "+1": -0.51, "0": 2.32}, "formation_energy_with_fermi_level_in_mid_gap_eV": 0.37, "growth_for_these_energies": {"favours_the_defect": "most", "chemical_potentials_from_elements_at_0_K_eV": {"V": -5.2, "Bi": -0.7}, "in_equilibrium_with": ["solid BiVO₄ from the Materials Project", "solid Bi₂₄V₂O₄₁ from the Materials Project", "solid Bi₆V₃O₁₆ from the Materials Project"]}, "opposite_growth": {"chemical_potentials_from_elements_at_0_K_eV": {"V": -6.7, "Bi": -1.6}, "in_equilibrium_with": ["O₂ gas at 1000 K and 1 bar", "solid BiVO₄ from the Materials Project", "solid Bi₂₄V₂O₄₁ from the Materials Project"], "adds_to_formation_energy_eV": 0.6}, "unpaired_electrons": {"+2": 0, "+1": 1, "0": 2}, "capture_of_a_carrier": {"charge_before": 1, "captures": "hole", "zero_phonon_line_eV": 2.43, "relaxation_energy_eV": 0.79, "mean_phonon_energy_meV": 61, "huang_rhys_factor": 12.9, "classical_barrier_to_nonradiative_capture_eV": 0.84, "emission_peak_if_radiative_eV": 1.63, "emission_width_at_300_K_eV": 0.57}}, "ground_state": {"method": "r²SCAN", "program": "our DFT code", "energy_above_hull_meV_per_atom": 11, "magnetic_order": "none"}, "notes_on_the_results": {"notes": ["Charges from +2 to 0 were calculated, in a supercell of 68 atoms whose images lie 10.1 Å apart. There, at one mean-value k-point, away from Γ, VASP relaxed 18 defect structures with PBEsol, and then, with r²SCAN, the best at each charge that the defect held. A relaxation stops, often at its first step in the second functional, once it is predicted to gain under 4 meV more in the first or 8 meV in the second, and that gain is counted. One that runs out of steps may have up to 50 meV left. The size correction (after Kumagai and Oba) uses a static permittivity of 26 to 53 by axis. Of two sites it is on the one that is lowest at a charge of +2, by 0.42 eV in PBEsol. Its other charges were started only there, and on another site its levels may differ.", "Aligned by the mean electrostatic potential, HSE06's valence-band top lies 0.46 eV below r²SCAN's, and its conduction-band bottom 0.39 eV above r²SCAN's, whose gap is 2.45 eV with the supercell's settings. These values leave out spin–orbit coupling, which narrows the ground state's gap by 0.08 eV. Unless it is said below, a deep level stays put while those edges move, so its depth changes by that edge's shift.", "The formation energies and levels are from single points in our DFT code with r²SCAN, at the same k-point, on the structures that VASP relaxed: the perfect cell's and the defect's at charges of +2, +1 and 0, and also as the trapped electron distorts it. The elements' energies are our DFT code's too, as the chemical potentials are. The structures, the spins, the orbitals that decide which states count and the relaxation that follows a capture are VASP's. So are r²SCAN's own gap and band edges above, and the energy by which the perfect crystal traps a carrier, which therefore compares only roughly with the energies here.", "At the level (+2/+1) the electron is localised on a single V (one with 5 O neighbours). Its energy is taken from the orbital that it fills, in the distorted cell with that orbital empty, since r²SCAN would spread it out, and moves with the conduction-band bottom from r²SCAN to HSE06. The level (+1/0) isn't settled, since if the localised electron comes out too deep, it comes out too near the conduction band. The crossing (+2/0) doesn't depend on that, and lies 2.63 eV above the valence-band top.", "At a charge of +2, it has 5 O at 1.60 to 2.06 Å, where Bi had 6 O at 2.23 to 2.72 Å (of which 1 O is now 3.59 Å away), and lies 0.8 Å off the site, and one O atom has moved 1.8 Å towards the defect's site. At a charge of 0, with two unpaired electrons and 81% of the atoms' spin on two V, it has 5 O at 1.71 to 2.08 Å, where Bi had 6 O at 2.23 to 2.72 Å (of which 1 O is now 3.39 Å away), and lies 0.6 Å off the site, and one O atom has moved 1.0 Å towards the defect's site. At a charge of +1 the defect has the localised electron. 80% of its orbital is on one V. The V's 5 bonds to O, of 1.60 to 2.06 Å, change by between −0.02 and +0.13 Å.", "A known phase that wasn't calculated might rule that growth out.", "At a charge of +1 the defect can capture a hole from the valence-band top, which frees 2.43 eV. The atoms then move, by 2.6 amu^½ Å in mass-weighted distance, and give 0.79 eV to phonons, so the emission peaks at 1.63 eV. Of that relaxation, 0.33 eV is the correction for the cell's size, mostly for the ions' polarisation beyond it. The motion and its forces are only those within the cell. By the forces that set off that motion, the phonons' mean energy is 61 meV, and so the Huang–Rhys factor is 13. That makes the band 0.52 eV wide at half its height in the cold, and 0.57 eV at 300 K. The two states' parabolas cross 0.84 eV up, which is the classical barrier to capture without light. Any error in HSE06's gap passes into these energies. Stiff modes rule the phonons' mean energy, so the Huang–Rhys factor is a lower bound. This isn't the light of a transition within V's own d or f shells, which wasn't calculated. The hole is taken from its band's edge, though by this method it first traps itself in this crystal, by 0.36 eV, which would lower the zero-phonon line by as much. In our tests in GaN, this method's emission peaks were 0.15 to 0.9 eV too low.", "At a charge of +2 at least one starting structure didn't settle, or rearranged the whole cell, and is left out. Where V has a partly filled d or f shell, its levels are less sure, since r²SCAN misplaces such a shell. No run was made at a negative charge, since the search stops where PBEsol shows no level of the defect's own for more electrons, so such a state isn't ruled out.", "By this method an electron also traps itself in the perfect crystal, by 0.38 eV, so no more than the rest of its depth binds it to the defect.", "These numbers aren't settled, and are only for information. Counted from the valence-band top, the runs put the level (+1/0) at 2.83 eV.", "O₂ is taken as no richer than at 1000 K and 1 bar, and all else is at 0 K. With the Fermi level less than 1.47 eV above the valence-band top its energy is below zero, so it would form until it had pushed the Fermi level back.", "The charge +1 is stable by only 0.20 eV, which is within this method's error, so it may not be stable at all. Only the nearest neighbours are listed, so longer bonds may be left out. In such a compound of Bi and V, HSE06's gap may be too wide as well as too narrow, and the levels' depths err with it. The edges' error also passes into the formation energies of charged states, and of those with a shallow or localised carrier.", "The remaining notes are on the crystal's structure and ground state.", "Such an estimate is often off by about 10 meV per atom. The estimate rests on a structure that a learned potential relaxed, and DFT didn't.", "Another structure of this formula, one from the Materials Project in space group P2_1/c, lies 5 meV per atom below the crystal.", "Without spin–orbit coupling, a wide gap in r²SCAN of an oxide of Bi is typically within about 10% of the measured edge of absorption."]}, "run_times": {"this_property": ["Our DFT code, r²SCAN single point (17 atoms, 48 k-points): 12 s on 4 vCPUs (AMD EPYC).", "Our DFT code, HSE06 single point with band energies (17 atoms, 48 k-points, bands at 2 k-points): 2.3 min on 16 vCPUs (AMD EPYC).", "Our DFT code, r²SCAN single point with band energies (17 atoms, 80 k-points, bands at 4 k-points): 10 s on 16 vCPUs (AMD EPYC).", "Our DFT code, r²SCAN DFPT Γ-point phonons, permittivity and Born charges with their ground state (17 atoms, 72 k-points, further k-points of its own for the field's response): 67 s on 16 vCPUs (AMD EPYC).", "Our DFT code, r²SCAN DFPT Γ-point phonons with their ground state (17 atoms, 280 k-points): 4.5 min on 16 vCPUs (AMD EPYC).", "pydefect, finite-size charge corrections, 18 runs: 2 to 5 s each on 4 vCPUs (AMD EPYC), summing to 51 s.", "Our DFT code, r²SCAN single point, 5 runs (68 atoms, 1 k-point): from 51 s (spin-polarised) to 3.0 min (spin-polarised, charged cell) on 4 vCPUs (Intel Xeon), summing to 6.9 min.", "Our DFT code, r²SCAN single point with band energies (17 atoms, 80 k-points, bands at 14 k-points): 30 s on 4 vCPUs (Intel Xeon).", "Its runs, timed or not, include those on the perfect crystal, and any on an element, but not those behind its hull of competing phases."]}}